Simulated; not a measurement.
{"series": "Ru(CO)4* → Ru(CO)3* + CO* on CsCl-type RuSi(110)", "what_changes": "the layer that covers the face", "about": "These values are gathered from the members' own records, and the series may have further members that aren't given here. A pair of members is compared in the methods that have both. The methods disagree on it if two put it in opposite orders, each by more than any stated margin, and it's otherwise too close to tell if one is within that margin. Signs are counted likewise. A percentage is null where the mean size is within the margin. Agreement between methods doesn't show that they're right.", "quantities": [{"quantity": "the top above the free molecule, in eV", "methods_and_checks": ["Plane-wave PAW DFT. rev-vdW-DF2 made the structures and vibrations, from starts that learned potentials proposed, and r²SCAN+rVV10, optB88-vdW and RPBE are single points on those structures. optB88-vdW is close kin to rev-vdW-DF2, so their agreement shows little. RPBE has no dispersion, so it binds large fragments too weakly, to the slab and to each other. A star marks what is adsorbed. Energies are electronic, with no zero-point energy unless they say so. PET-MAD ran with D3 dispersion. A covered cell keeps its whole layer, and no barrier to getting through that is counted. Against 15 barriers of small molecules on Ru, Rh, Ir and NiAl, derived from measurements (three are those of functionals that match molecular beams, one of them RPBE), the mean absolute error was 0.41 eV (46% of the mean size) in rev-vdW-DF2, 0.50 (55%) in r²SCAN+rVV10, 0.35 (39%) in optB88-vdW and 0.16 (18%) in RPBE. On average rev-vdW-DF2 put the 7 from the gas 0.56 eV (77%) too low, the 5 splittings on the surface 0.29 eV (31%) too low and the 3 recombinations 0.28 eV (22%) too high. In rev-vdW-DF2, 29 differences between them of over 0.2 eV (0.87 on average) were 58% off, and 86% had the right sign. So rev-vdW-DF2 missed our pass mark (0.2 eV and 25%, with differences under 50% off and 85% right in sign). RPBE met it. Trends between faces are barely tested. No measured case had a halogen, a precursor or a large ligand, or was on Mo or a silicide. That check is of clean faces. Among spectators only two values were checked, water's binding among O on Ru and CO's barrier to burning among O on Rh (with 0.44 of a layer, against the measured 0.5), and the mean absolute error was 0.18 eV (20% of the mean size) in rev-vdW-DF2, 0.33 (37%) in r²SCAN+rVV10, 0.18 (21%) in optB88-vdW and 0.27 (30%) in RPBE. These are too few for a pass."], "members": [{"member": "none", "note": "In DFT a rough band between a minimum of the reactants and one of the products showed no saddle above both, so the top is the highest minimum on it.", "rev-vdW-DF2": -3.02, "r²SCAN+rVV10": -3.31, "optB88-vdW": -2.94, "RPBE": -1.55}, {"member": "N(CH3)2*, 3 in the cell, or 3.1 a nm²", "note": "Its own record lists doubts.", "rev-vdW-DF2": -2.52, "r²SCAN+rVV10": -2.9, "optB88-vdW": -2.63, "RPBE": -0.35}, {"member": "CO*, 4 in the cell, or 4.1 a nm²", "note": "Its own record lists doubts.", "rev-vdW-DF2": -2.82, "r²SCAN+rVV10": -3.24, "optB88-vdW": -2.73, "RPBE": -0.89}, {"member": "I*, 4 in the cell, or 4.1 a nm²", "note": "The saddle's mode hardly changes the reacting Ru–C distance, so it's mainly another motion, such as a turn, a slide or an approach to the slab. Its own record lists doubts.", "rev-vdW-DF2": -1.91, "r²SCAN+rVV10": -2.22, "optB88-vdW": -1.9, "RPBE": 0.16}, {"member": "Cl*, 5 in the cell, or 5.1 a nm²", "note": "Its own record lists doubts. ", "rev-vdW-DF2": -2.37, "r²SCAN+rVV10": -2.59, "optB88-vdW": -2.45, "RPBE": -0.35}, {"member": "CH3*, 6 in the cell, or 6.2 a nm²", "note": "On the lowest proposed path DFT found no saddle, and its start relaxed straight to the products. Its own record lists doubts. ", "rev-vdW-DF2": -2.58, "r²SCAN+rVV10": -3.36, "optB88-vdW": -2.67}, {"member": "H*, 10 in the cell, or 10.3 a nm²", "note": "On the lowest proposed path DFT couldn't converge this step's saddle, so the barrier is only an estimate, which may be too high or too low. Its own record lists doubts. ", "rev-vdW-DF2": -2.78, "r²SCAN+rVV10": -3.29, "optB88-vdW": -2.58, "RPBE": -1.25}, {"member": "Si*, 14 in the cell, or 14.4 a nm²", "note": "Its own record lists doubts.", "rev-vdW-DF2": -1.79, "r²SCAN+rVV10": -2.14, "optB88-vdW": -1.81, "RPBE": -0.19}, {"member": "Ru*, 16 in the cell, or 16.5 a nm²", "note": "Its own record lists doubts.", "rev-vdW-DF2": -5.39, "r²SCAN+rVV10": -6.29, "optB88-vdW": -5.1, "RPBE": -3.34}]}]}